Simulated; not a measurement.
{"formula": "YTaO4", "space_group": "C2/c", "property": "vacancy", "of": {"defect": "Y vacancy", "charge": 0}, "method": {"name": "r²SCAN supercell, relaxed in a fixed cell", "program": "dft", "known_error": "In 25 pure metals the vacancy's energy was 0.3 eV from the measured one on average and up to 1.1 eV off, and five vacancies other than O's in compounds with a gap were 0.2 to 1.1 eV too low; no alloy or metallic compound was checked, and of magnetic compounds only two oxides, whose O vacancies were 0.3 and 0.9 eV too high."}, "notes": ["It is in a supercell of 72 atoms that repeats every 10.1 Å.", "In the compound the chemical potential of Y is at most its element's, and wherever it is lower, the vacancy costs less by as much.", "Only the neutral defect was calculated, though in a crystal with a gap a charged one may cost less.", "The values leave out spin–orbit coupling.", "The remaining notes are on the crystal's structure and ground state.", "In a wide-gap oxide of Ti, V, Nb, Ta, Mo or W, the gap in r²SCAN is typically 0 to 15% below the measured edge of absorption, by our tests."], "caution": "Some of these results are doubtful; see the notes after them.", "structure": {"cell": {"a": 6.99, "b": 10.966, "c": 5.06, "beta": 130.65}, "sites": [["Y", "4e", 0, 0.1314, 0.25], ["Ta", "4e", 0, 0.6018, 0.25], ["O", "8f", 0.1575, 0.2903, 0.6607], ["O", "8f", 0.2426, 0.4686, 0.2118]], "relaxed_in": "r²SCAN", "starting_structure": "a calculated one from the Materials Project"}, "values": {"formation_energy_with_its_atom_put_in_its_element_eV": 15.24, "the_same_with_no_atom_moved_eV": 17.13, "element_as": "hcp Y (space group P6_3/mmc, ferromagnetic in r²SCAN, unlike the real metal; the moments lower that metal by about 40 meV per Y atom)", "change_of_net_moment_muB": 1.0}, "ground_state": {"method": "r²SCAN", "program": "dft", "energy_above_hull_meV_per_atom": 0, "magnetic_order": "none"}, "notes_on_the_results": {"notes": ["Relaxing moves the nearest atoms: 8 O by between 0.41 Å inwards and 0.20 Å outwards. That counts only the distance from the site, and the whole move is up to 1.37 Å. The distances that shorten by 0.4 Å or more, to under 3.6 Å, are 1 O–O from 2.81 to 1.33 Å, 1 O–Ta from 4.16 to 2.98 Å, 1 O–Y from 3.94 to 3.32 Å, 1 O–O from 2.87 to 2.41 Å, 2 O–O from 4.18 to 3.22 Å and 1 O–O from 4.88 to 3.58 Å.", "The crystal's gap in r²SCAN is 4.65 eV, and the vacancy leaves 1.0 empty states in it, about 1.4 eV above the valence band, and 2.0 empty states in it, about 4.2 eV above the valence band. Further empty levels lie down to about 0.3 eV under the conduction band.", "Many real oxides, nitrides and halides trap a hole on one or two anions beside a cation's vacancy, and a functional without exact exchange tends to spread it. So such a vacancy's empty levels may lie much deeper in the gap, and nothing here shows that it is a shallow acceptor.", "A learned potential (PET-OMat) gave DFT its first guess. It also pushed the atoms around this vacancy to look for other minima, and the lowest that it reached in that way led DFT to the form that counts. Such a search can miss a still lower one. Four further starting structures for DFT had a new bond between two of the vacancy's anions. Those gave no clearly lower form. Also relaxed: the same site from a starting structure with bonded anions, 0.32 eV higher (its largest move is O's 1.72 Å, its shortest new contact is O–O at 1.33 Å and its highest filled level lies about 0.3 eV above the valence band); the same site from a starting structure with bonded anions, 0.62 eV higher (its largest move is O's 1.18 Å and its shortest new contact is O–O at 1.47 Å); the same site from a starting structure with bonded anions, 0.70 eV higher (its largest move is O's 1.40 Å and its shortest new contact is O–O at 1.33 Å); the same site from its first guess, 1.08 eV higher."]}, "run_times": {"this_property": ["The learned potential PET-OMat, relaxations of a supercell with a vacancy (71 atoms, 1 defect position): 88 s on 16 vCPUs (AMD EPYC).", "r²SCAN relaxation in a fixed cell, 13 runs (9 k-points): from 28 s (71 atoms, 5 steps) to 3.8 min (71 atoms, spin-polarised, 22 steps) on 16 vCPUs (AMD EPYC), summing to 19 min.", "r²SCAN single point, 16 runs (71 atoms, spin-polarised): from 34 s (9 k-points) to 91 s (24 k-points) on 16 vCPUs, summing to 14 min.", "r²SCAN single point, 2 runs (12 atoms): 10 s (54 k-points) and 27 s (144 k-points) on 4 vCPUs (AMD EPYC).", "Together these used 9.1 vCPU-hours.", "Its runs, timed or not, include those on the perfect crystal, but not any shared ones behind its element's energy."]}}